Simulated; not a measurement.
{"material": "amorphous Ta₉₅La₅ oxide", "family": "optical oxide films and glasses", "design": {"base": "Ta", "second": "La", "second_percent": 5, "third": null, "third_percent": 0, "fourth": null, "fourth_percent": 0}, "nominal_atomic_percent": {"La": 1.45, "O": 71.01, "Ta": 27.54}, "method": "One cell of this glass, which learned potentials quenched from the melt and DFT then relaxed. One cell's values scatter about the glass's. Springs kept the hot anions from pairing. So fast a quench leaves more disorder than a real glass has, and the composition may really crystallise or unmix. VASP then calculated the cells in r²SCAN+rVV10 at one k-point, without spin. A cell counts as relaxed if no force is over 0.15 eV/Å. A learned potential proposes how the ions follow a strain or a field, and directions in which it slides are pinned. That can leave one cell's modulus a fifth too high. The moduli are Voigt's averages, an upper bound. Neighbours are counted within 1.32 times the cation's usual distance to its three nearest anions, and their means are over the cations. The mean bond length averages each kind of bond's median. The formation energy is from the elements' crystals and molecules, whose runs had their own cutoff and k-meshes, with no correction. The electrons' responses are plain r²SCAN's. The spectrum is of independent electrons on a finer mesh, with the empty bands raised by HSE06's shift. Tauc's line is fitted where α is 30,000 to 200,000 per cm, and no gap is given where it ends well below the cells' lowest transitions. The index is at 633 nm, from ε∞ in a finite field, with that spectrum's dispersion.", "check_against_measurements": {"summary": "Against measurements on dense films and bulk glasses of oxides and oxynitrides, this method's mean error, and its root-mean-square error in a change, were: density 1% low and 5% (45 cases); Young's modulus 18% low and 21% (29 cases); index 1% high and 3% (34 cases); dielectric constant κ 3% low and 37% (76 cases); Tauc gap 13% low and 23% (31 cases, and 1 with no value). Over amorphous materials of all sorts, they were 1% high and 2% for 50 bond lengths, and 1% high and 13% for 53 coordination numbers. No formation energy or thermal conductivity was compared.", "properties": {"density": {"bar": "met", "least_change_taken_as_resolved": "12%"}, "Young's modulus": {"bar": "missed, with an error in a change of 21% (23% among films), against a bar of 11% and 64% for predicting no change", "least_change_taken_as_resolved": "26%"}, "refractive index": {"bar": "missed, with an error in a change of 4.1% among films, against a bar of 3.5% and 19% for predicting no change", "least_change_taken_as_resolved": "7%"}, "dielectric constant κ": {"bar": "missed, with an error in a change of 37% (45% among films), against a bar of 15% and 90% for predicting no change", "least_change_taken_as_resolved": "57%"}, "Tauc gap": {"bar": "missed, with an error in a change of 23%, against a bar of 9% and 39% for predicting no change", "least_change_taken_as_resolved": "26%"}, "mean bond length": {"bar": "missed, with an error in a change of 2.7% among films, against a bar of 2% and 22% for predicting no change", "least_change_taken_as_resolved": "4%"}, "mean coordination number": {"bar": "missed, with an error in a change of 13% (15% among films), against a bar of 10% and 69% for predicting no change", "least_change_taken_as_resolved": "17%"}}}, "atoms_in_the_cell": {"La": 2, "O": 73, "Ta": 28}, "density_g_per_cm3": 7.432, "youngs_modulus_gpa": 73.872, "mean_coordination": 5.6, "mean_bond_length_angstrom": 1.993, "formation_energy_ev_per_atom": -3.054, "static_dielectric_constant": 18.796, "refractive_index": 2.091, "tauc_gap_ev": 4.598, "bulk_modulus_gpa": 69.123, "shear_modulus_gpa": 27.942, "electronic_dielectric_constant": 4.196, "hse06_gap_between_levels_at_gamma_ev": 4.614, "failures": [], "structure_from_the_learned_potential": {"cubic_cell_side_angstrom": 11.394, "positions_angstrom": {"La": [[5.011, 0.558, 5.78], [3.519, 10.065, 11.162]], "O": [[1.684, 9.347, 1.244], [8.643, 9.478, 7.042], [2.529, 8.222, 3.998], [0.707, 3.239, 4.971], [6.977, 2.34, 6.046], [9.058, 8.305, 4.887], [7.613, 7.245, 11.045], [9.431, 3.344, 5.55], [2.475, 1.132, 8.71], [2.974, 3.837, 2.415], [6.706, 4.712, 4.618], [10.54, 7.944, 8.07], [1.063, 1.182, 6.337], [1.752, 4.588, 10.627], [1.021, 5.641, 6.349], [10.219, 0.087, 5.428], [3.213, 0.02, 1.833], [1.991, 1.774, 3.332], [5.635, 8.667, 8.712], [4.216, 10.119, 6.879], [7.564, 0.174, 0.991], [0.342, 7.757, 5.028], [8.839, 10.456, 3.313], [2.703, 5.399, 4.586], [8.472, 3.354, 8.647], [7.672, 1.68, 3.425], [0.054, 4.0, 1.798], [5.715, 5.458, 1.259], [4.203, 3.781, 10.557], [10.31, 1.347, 8.277], [0.514, 6.303, 1.137], [6.549, 7.69, 2.151], [5.039, 5.002, 6.784], [5.381, 2.934, 8.279], [10.38, 11.272, 1.096], [8.627, 10.898, 10.002], [4.988, 7.688, 11.253], [11.029, 4.14, 7.78], [9.532, 6.012, 6.374], [5.057, 2.631, 1.427], [4.058, 8.954, 1.969], [3.056, 6.195, 1.371], [4.044, 7.338, 6.108], [10.102, 8.708, 11.384], [8.807, 4.019, 2.938], [9.173, 6.579, 2.256], [6.74, 2.327, 10.663], [0.693, 10.266, 7.446], [6.954, 7.217, 6.015], [3.859, 2.689, 5.14], [0.584, 2.225, 9.747], [10.173, 4.176, 10.704], [3.482, 1.281, 11.07], [7.715, 7.07, 8.54], [3.936, 10.719, 4.239], [9.282, 2.122, 0.917], [7.816, 4.525, 0.597], [1.829, 2.668, 0.608], [1.105, 10.796, 3.87], [1.987, 7.833, 7.296], [2.825, 3.815, 8.444], [5.602, 10.746, 10.632], [0.955, 7.963, 10.305], [4.287, 6.577, 8.804], [10.43, 1.475, 3.27], [2.824, 9.264, 9.08], [4.874, 6.6, 3.689], [10.812, 5.536, 4.107], [6.958, 0.667, 8.51], [10.998, 8.464, 2.522], [0.325, 10.596, 9.803], [7.111, 11.039, 5.398], [6.066, 5.147, 9.846]], "Ta": [[10.186, 10.475, 10.883], [6.086, 7.153, 9.797], [8.895, 0.63, 2.332], [7.075, 2.379, 7.9], [10.308, 7.361, 3.822], [7.959, 3.283, 4.427], [3.247, 1.868, 1.586], [0.721, 0.661, 8.094], [2.475, 2.636, 10.027], [10.869, 4.713, 5.834], [7.586, 6.437, 1.306], [3.988, 8.562, 7.743], [4.612, 7.157, 1.866], [10.344, 3.163, 9.109], [5.627, 6.152, 5.371], [2.506, 3.511, 4.286], [1.706, 4.766, 1.041], [2.079, 7.004, 5.463], [8.762, 10.311, 5.292], [5.875, 3.815, 0.159], [2.717, 9.911, 3.185], [0.783, 8.698, 8.53], [0.401, 8.09, 0.76], [4.465, 4.671, 8.574], [9.679, 3.843, 1.179], [0.382, 1.024, 4.487], [8.729, 7.585, 7.118], [7.021, 0.415, 10.584]]}}, "structure_relaxed_by_dft": {"cubic_cell_side_angstrom": 11.331, "positions_angstrom": {"La": [[5.002, 0.577, 5.617], [3.278, 10.27, 10.984]], "O": [[1.599, 9.376, 1.24], [8.61, 9.458, 7.137], [2.494, 8.22, 3.937], [0.776, 3.218, 4.975], [6.997, 2.325, 6.043], [9.047, 8.358, 4.983], [7.574, 7.248, 11.001], [9.432, 3.34, 5.52], [2.445, 0.952, 8.796], [2.92, 3.983, 2.303], [6.636, 4.693, 4.517], [10.498, 7.804, 8.027], [1.077, 1.201, 6.398], [1.721, 4.548, 10.482], [1.087, 5.603, 6.336], [10.182, 0.211, 5.495], [3.104, 0.108, 1.781], [2.008, 1.864, 3.269], [5.676, 8.64, 8.648], [4.223, 10.117, 6.811], [7.455, 0.151, 1.082], [0.335, 7.786, 5.161], [8.844, 10.419, 3.394], [2.76, 5.431, 4.566], [8.395, 3.425, 8.581], [7.6, 1.704, 3.426], [0.089, 3.707, 1.881], [5.603, 5.446, 1.259], [4.204, 3.803, 10.479], [10.162, 1.301, 8.304], [0.001, 5.926, 0.878], [6.338, 7.787, 2.001], [5.04, 4.962, 6.684], [5.378, 2.851, 8.23], [10.294, 11.187, 1.147], [8.557, 10.52, 10.17], [4.88, 7.49, 11.131], [10.925, 4.181, 7.718], [9.555, 6.089, 6.029], [5.068, 2.679, 1.477], [3.962, 8.979, 1.826], [2.465, 6.542, 1.287], [4.067, 7.365, 6.021], [10.253, 8.446, 0.199], [8.802, 4.058, 2.954], [8.876, 6.704, 2.539], [6.712, 2.245, 10.628], [0.603, 10.155, 7.416], [6.918, 7.171, 5.907], [3.944, 2.74, 4.978], [0.603, 2.233, 9.593], [10.108, 4.073, 10.654], [3.59, 1.369, 11.002], [7.686, 6.94, 8.41], [3.938, 10.688, 4.088], [9.144, 2.146, 0.98], [7.765, 4.575, 0.628], [1.811, 2.646, 0.539], [1.092, 10.823, 3.884], [2.05, 7.785, 7.266], [2.865, 3.723, 8.322], [5.519, 10.614, 10.623], [1.072, 7.841, 10.262], [4.327, 6.541, 8.674], [10.363, 1.505, 3.295], [2.82, 9.238, 8.978], [4.796, 6.6, 3.546], [10.986, 5.474, 3.995], [7.056, 0.57, 8.541], [11.205, 8.049, 2.586], [0.342, 10.448, 9.801], [7.09, 10.986, 5.438], [6.092, 5.087, 9.755]], "Ta": [[10.192, 10.186, 10.97], [6.119, 7.097, 9.695], [8.832, 0.623, 2.339], [7.089, 2.295, 7.905], [10.265, 7.229, 3.933], [7.914, 3.29, 4.426], [3.248, 1.952, 1.572], [0.665, 0.607, 8.113], [2.502, 2.629, 9.925], [10.884, 4.677, 5.794], [7.451, 6.465, 1.357], [4.028, 8.544, 7.676], [4.463, 7.196, 1.734], [10.258, 3.146, 9.037], [5.557, 6.152, 5.256], [2.547, 3.575, 4.203], [1.508, 4.71, 0.962], [2.072, 7.031, 5.429], [8.766, 10.309, 5.363], [5.897, 3.797, 0.146], [2.625, 9.907, 3.092], [0.804, 8.598, 8.5], [0.692, 7.736, 0.821], [4.501, 4.628, 8.479], [9.667, 3.848, 1.219], [0.373, 1.111, 4.519], [8.727, 7.583, 7.024], [6.984, 0.286, 10.567]]}}, "run_times": ["melt and quench on the learned potential PET-MAD-S 1.6 (with VASP's single points, to correct its pressure), 6 runs (97 to 103 atoms): 5,999 to 7,327 s each on 4 vCPUs (AMD EPYC).", "r²SCAN+rVV10 relaxation in VASP, 6 runs (97 to 103 atoms): 592 to 3,291 s each on 16 vCPUs (AMD EPYC, Intel Xeon).", "r²SCAN response to a field in VASP, 4 runs (97 to 103 atoms): 1,518 to 2,676 s each on 16 vCPUs (AMD EPYC, Intel Xeon).", "r²SCAN+rVV10 force constants in VASP, 4 runs (97 to 103 atoms): 674 to 963 s each on 16 vCPUs (AMD EPYC).", "r²SCAN+rVV10 elastic constants in VASP, 6 runs (97 to 103 atoms): 985 to 1,684 s each on 16 vCPUs (AMD EPYC, Intel Xeon).", "HSE06 levels in VASP, 4 runs (97 to 103 atoms): 292 to 484 s each on 16 vCPUs (AMD EPYC).", "r²SCAN optical spectrum in VASP, 4 runs (97 to 103 atoms): 681 to 1,147 s each on 16 vCPUs (AMD EPYC)."]}